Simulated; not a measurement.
{"formula": "Y2In2SeS3", "space_group": "P3m1", "property": "surface energy and band edges", "of": {"face": "(0 0 0 1)", "terminations": ["half a plane of In, with S at 2.29 Å, Y at 3.75 Å and Se at 5.45 Å beneath it as cut", "half a plane of In, with S at 2.15 Å beneath it as cut"]}, "method": {"name": "r²SCAN+rVV10 on a slab", "program": "dft"}, "notes": ["The cut leaves half of one plane on each side, and a face that ends in a whole plane can have very different values.", "The cut breaks 21.8 In–S (3.15 to 3.24 Å) bonds per nm², for the two new faces together.", "The slab's two sides differ, so its energy and stress are their means, and any pair of numbers is in the order of the terminations.", "The slab is bare and stoichiometric. A learned potential (PET-OMat) chose its cut."], "caution": "Some of these results are doubtful; see the notes after them.", "values": {"mean_surface_energy_J_per_m2": null, "ionisation_energy_eV": null, "electron_affinity_eV": null}, "structure": {"cell": {"a": 3.983, "c": 15.096}, "sites": [["Y", "1a", 0, 0, 0], ["Y", "1a", 0, 0, 0.4925], ["In", "1b", "1/3", "2/3", 0.2438], ["In", "1c", "2/3", "1/3", 0.7508], ["Se", "1b", "1/3", "2/3", 0.6049], ["S", "1b", "1/3", "2/3", 0.9022], ["S", "1c", "2/3", "1/3", 0.1015], ["S", "1c", "2/3", "1/3", 0.3953]], "relaxed_in": "r²SCAN+rVV10", "starting_structure": "a calculated one from the Open Quantum Materials Database", "slab": {"atoms": 32, "thickness_A": 30.2, "surface_cell": {"a": 3.98, "b": 6.9, "gamma": 90.0}}}, "ground_state": {"method": "r²SCAN+rVV10", "program": "dft", "energy_above_hull_meV_per_atom": 87, "magnetic_order": "none"}, "notes_on_the_results": {"notes": ["As cut, the slab has an electric field inside, from a polar cut or from charge that passes between its sides, and it wasn't relaxed. Another termination of this face needn't have one. Such a field tilts a slab's levels, and makes its energy depend on its thickness. So its figures are unreliable, and none is given as a value.", "The remaining notes are on the crystal's structure and ground state.", "At its size, the gap in r²SCAN+rVV10 is typically 20 to 40% too narrow, by our tests, and can be under half the real one."], "on_the_method": {"known_error": "None applies, since it gives no value."}}, "run_times": {"this_property": ["The learned potential PET-OMat, first guess at the structure, which DFT may not use (8 atoms): 11 s on 4 vCPUs (AMD EPYC).", "The learned potential PET-OMat, screening and relaxations of candidate slabs (at most 128 atoms, 12 faces): 4.2 min on 16 vCPUs (AMD EPYC).", "r²SCAN+rVV10 single point, 5 runs: from 42 s (32 atoms, 18 k-points, cell with vacuum) to 2.9 min (32 atoms, 112 k-points, cell with vacuum) on 16 vCPUs, summing to 7.0 min.", "r²SCAN+rVV10 single point (16 atoms, 36 k-points): 44 s on 4 vCPUs (Intel Xeon).", "r²SCAN+rVV10 single point with band energies, 2 runs (8 atoms, bands at 1 k-point): 8 s (36 k-points) and 18 s (98 k-points) on 4 vCPUs (Intel Xeon).", "HSE06 single point with band energies (8 atoms, 98 k-points, bands at 3 k-points): 1.8 min on 16 vCPUs (Intel Xeon).", "Together these used 3.5 vCPU-hours.", "These runs were for 2 cuts of its faces together."]}}